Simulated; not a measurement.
{"formula": "TlIn5S6", "space_group": "P2_1/m", "property": "relaxed structure and formation energy", "method": {"name": "r²SCAN+rVV10", "program": "our DFT code", "known_error": "On compounds with a large volume per atom in our tests, it missed measured formation enthalpies by 0.06 eV per atom and volumes by 1.7% on average. Its competing phases and elements may have used any of our builds. Put on one zero, their energies agreed within 0.13 meV per atom in nine of ten, but about one magnetic run in fifty ended in another state."}, "notes": ["A learned potential took the relaxation's first steps, and DFT finished it. No distortion of lower symmetry was looked for, except any that an order of spins or orbitals brings, so the crystal may be unstable against one.", "The values with spin–orbit coupling rest on a further run, with no atom moved. All the others leave it out. In our tests on six compounds, our DFT code and VASP differed by 0.01 eV per atom on average in the coupling's effect on the formation energy.", "The hull is built from a list of measured and predicted phases of these elements, in the same method. Most of those were relaxed by a learned potential and then loosely by DFT, which in a few left the potential's cell as it was.", "Without spin–orbit coupling, which lowers free atoms of Tl, Pb, Bi and Po, the cohesive energy is too high.", "A label such as In1 counts that element's sites, in the structure's order.", "The formation energy is relative to hcp Tl, fcc In and orthorhombic S₈.", "Our list of phases has no other structure of this formula, so none was compared.", "The gap in r²SCAN+rVV10 is typically 20 to 30% too narrow, by our tests."], "structure": {"cell": {"a": 8.796, "b": 3.924, "c": 17.499, "beta": 95.25}, "sites": [["Tl", "2e", 0.1185, 0.25, 0.2168], ["In", "2e", 0.1982, 0.25, 0.007], ["In", "2e", 0.3892, 0.25, 0.888], ["In", "2e", 0.4665, 0.25, 0.3838], ["In", "2e", 0.7305, 0.25, 0.3126], ["In", "2e", 0.8438, 0.25, 0.5447], ["S", "2e", 0.1938, 0.25, 0.7671], ["S", "2e", 0.3373, 0.25, 0.5071], ["S", "2e", 0.4441, 0.25, 0.1333], ["S", "2e", 0.7028, 0.25, 0.6684], ["S", "2e", 0.9074, 0.25, 0.9244], ["S", "2e", 0.966, 0.25, 0.4119]], "relaxed_in": "r²SCAN+rVV10", "before_relaxation": {"source": "a calculated one from the Materials Project", "space_group": "P2_1/m", "cell": {"a": 8.851, "b": 3.947, "c": 17.742, "beta": 94.99}, "sites": [["Tl", "2e", 0.1246, 0.25, 0.2153], ["In", "2e", 0.1953, 0.25, 0.0044], ["In", "2e", 0.3868, 0.25, 0.8866], ["In", "2e", 0.4655, 0.25, 0.3831], ["In", "2e", 0.733, 0.25, 0.3148], ["In", "2e", 0.843, 0.25, 0.5446], ["S", "2e", 0.1963, 0.25, 0.7652], ["S", "2e", 0.3368, 0.25, 0.5049], ["S", "2e", 0.4464, 0.25, 0.1305], ["S", "2e", 0.703, 0.25, 0.6676], ["S", "2e", 0.9047, 0.25, 0.926], ["S", "2e", 0.9657, 0.25, 0.4133]]}}, "values": {"formation_energy_eV_per_atom": -0.709, "energy_above_hull_meV_per_atom": 0, "cohesive_energy_eV_per_atom": 3.55, "band_gap_eV": 1.25, "gap_is_direct": false, "least_direct_gap_eV": 1.32, "density_g_per_cm3": 5.36, "volume_Å3_per_atom": 25.06, "magnetic_order": "none", "formation_energy_with_spin_orbit_eV_per_atom": -0.695, "band_gap_with_spin_orbit_eV": 1.23, "least_direct_gap_with_spin_orbit_eV": 1.31, "dimensions_of_bonding": 3, "is_polar": false, "nearest_neighbours_Å": {"In–S": 2.5, "Tl–S": 3.13}, "neighbours": {"Tl": "7 S at 3.13 to 3.41 Å [1 more S at 3.78 Å]", "In1": "4 S (2 at 2.52, 1 at 2.82 and 1 at 2.95 Å) and 1 In at 2.79 Å [InS₄, all to one side, with angles of 84, 85, 102 and 162°]", "In2 and In4": "3 S at 2.50 to 2.60 Å and 1 In at 2.73 to 2.79 Å [InS₃, with angles of 98, 102, 103 and 104°]", "In3": "5 S (1 at 2.53, 2 at 2.58 and 2 at 3.14 Å) and 1 In at 2.73 Å", "In5": "6 S at 2.59 to 2.65 Å [InS₆ octahedron, angles 84 to 96°]", "S1": "3 In (2 at 2.53 and 1 at 2.60 Å) and 2 Tl at 3.41 Å", "S2": "5 In (1 at 2.53, 2 at 2.63 and 2 at 3.14 Å)", "S3": "3 In (2 at 2.50 and 1 at 2.95 Å, the nearest two 104° apart) and 1 Tl at 3.33 Å", "S4": "3 In (2 at 2.58 and 1 at 2.59 Å) and 2 Tl at 3.13 Å", "S5": "3 In (2 at 2.52 and 1 at 2.82 Å) and 2 Tl at 3.15 Å", "S6": "4 In (1 at 2.58, 2 at 2.64 and 1 at 2.65 Å)"}, "shortest_distances_of_other_pairs_Å": {"Tl–In": 3.8, "Tl–Tl": 3.92}, "lowest_mixture_of_other_formulas": [{"formula": "InS", "space_group": "Pnnm", "share_of_atoms": 0.667, "formation_energy_eV_per_atom": -0.706, "structure_is_from": "the Materials Project"}, {"formula": "TlInS2", "space_group": "P6_3/mmc", "share_of_atoms": 0.333, "formation_energy_eV_per_atom": -0.714, "structure_is_from": "the Materials Project"}], "energy_above_that_mixture_meV_per_atom": 0}, "notes_on_the_results": {"notes": ["Through its 7 S, Tl shares faces with 2 Tl and 1 In, edges with 2 In, and corners with 14 In. Through its 3 to 6 S, each In shares a face with 0 to 1 Tl, edges with 0 to 1 Tl and 0 to 7 In, and corners with 2 to 4 Tl and 2 to 7 In (In–S–In 102 to 163°).", "The relaxed crystal is itself among the listed phases, one from the Materials Project, and the Materials Project or the COD lists a sample in its space group.", "No moments survive from a start with parallel spins.", "The band gap is indirect, from the zone-boundary point k = (0, 0, 0.5) to a point near k = (0.2, 0, 0.2). At their nearest, the two edges' k-points lie 0.17 Å⁻¹ apart. The least direct gap lies at a point near k = (0.12, 0, 0.28). Here k is in the reciprocal axes of the conventional cell."]}, "run_times": {"relaxation_and_ground_state": ["Our DFT code, r²SCAN+rVV10 single point, 2 runs (24 atoms): 8 s (15 k-points) and 30 s (16 k-points, spin-polarised) on 4 vCPUs (Intel Xeon 6975P-C).", "Our DFT code, r²SCAN+rVV10 relaxation (24 atoms, 16 k-points, 10 steps): 66 s on 4 vCPUs (AMD EPYC).", "Our DFT code, r²SCAN+rVV10 relaxation (24 atoms, 80 k-points, 2 steps): 13 s on 16 vCPUs (AMD EPYC).", "Our DFT code, r²SCAN+rVV10 single point with band energies, 2 runs (24 atoms, 16 k-points): 13 s (bands at 10 k-points) and 44 s (bands at 67 k-points) on 4 vCPUs (AMD EPYC 9R45).", "Our DFT code, r²SCAN+rVV10 single point with band energies (24 atoms, 16 k-points, bands at 27 k-points): 10 s on 16 vCPUs (Intel Xeon).", "Our DFT code, r²SCAN+rVV10+SOC single point with band energies (24 atoms, 15 k-points, bands at 14 k-points): 18 s on 16 vCPUs (AMD EPYC).", "Together these used 22 vCPU-minutes."]}}